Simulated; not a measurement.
{"formula": "Co7NiP4", "space_group": "Pm", "property": "band gap and magnetic moments under pressure", "method": {"name": "r²SCAN, from cells of slightly less and more volume with the shape and atoms relaxed, at 0 K", "program": "dft", "known_error": "In our tests of r²SCAN on nine mostly stiff crystals without moments, the gap's dE/d ln V was on average 1.0 eV from the measured one and its dE/dP 7 meV per GPa, though a soft crystal's error per GPa can be many times that, and those tests say nothing of a magnet's slopes."}, "notes": ["The remaining notes are on the crystal's structure and ground state.", "r²SCAN puts the magnetic metals Cr, Fe and Co too low in energy beside many of their compounds, so one that has been made can seem unstable, most of all where that element is among its competing phases.", "r²SCAN's large moments can open a gap in a chalcogenide or pnictide of Fe, Co or Ni that is really a metal, as FeSe is, though a real gap may also be over twice as wide.", "r²SCAN can choose the wrong magnetic order, or give one to a crystal that really has none."], "structure": {"cell": {"a": 5.741, "b": 3.438, "c": 6.462, "beta": 89.64}, "sites": [["Co", "1a", 0, 0, 0], ["Co", "1a", 0.0895, 0, 0.5974], ["Co", "1a", 0.4726, 0, 0.8326], ["Co", "1a", 0.5927, 0, 0.2294], ["Co", "1b", 0.3165, 0.5, 0.0995], ["Co", "1b", 0.4143, 0.5, 0.4984], ["Co", "1b", 0.8048, 0.5, 0.7304], ["Ni", "1b", 0.92, 0.5, 0.3238], ["P", "1a", 0.2128, 0, 0.2894], ["P", "1a", 0.7093, 0, 0.5417], ["P", "1b", 0.1842, 0.5, 0.7882], ["P", "1b", 0.6957, 0.5, 0.0413]], "relaxed_in": "r²SCAN", "starting_structure": "a calculated one from the Materials Project"}, "values": {"gap_slope_with_pressure_meV_per_GPa": null, "gap_slope_with_log_volume_eV": null, "least_direct_gap_slope_with_log_volume_eV": null, "log_moment_slope_with_log_volume": 1.7, "hydrostatic_bulk_modulus_GPa": 207}, "ground_state": {"method": "r²SCAN", "program": "dft", "energy_above_hull_meV_per_atom": 40, "band_gap_eV": 0.06, "magnetic_order": "antiferromagnetic"}, "notes_on_the_results": {"notes": ["With 1% less and more volume (steps of 0.01 in ln V), and the shape and atoms relaxed, in the same magnetic order, the pressure changes by +2.12 and −2.02 GPa, which is a bulk modulus of 207 GPa. Each 1% of volume changes a by 0.51%, b by 0.32% and c by 0.18%, and the angles too.", "The r²SCAN gap falls under 0.05 eV, which counts as none, when squeezed, so no slope is given. From the squeezed cell to the stretched one, the conduction bands begin 0.035, 0.058 and 0.080 eV above the top of the valence bands.", "The integral of the spin density's size, which is 0.47 μB per atom, changes by −1.73% when squeezed and by +1.66% when stretched, so d ln m/d ln V is 1.70.", "The remaining notes are on the crystal's structure and ground state.", "Against the structure on which the magnetic orders were first compared, the lowest one's relaxation shifts atoms by up to 0.09 Å."]}, "run_times": {"this_property": ["r²SCAN relaxation in a fixed cell, 7 runs (24 atoms, 336 k-points, spin-polarised): from 66 s (1 step) to 8.1 min (5 steps) on 16 vCPUs, summing to 27 min.", "r²SCAN single point with band energies, 3 runs (24 atoms, 336 k-points, bands at 244 k-points, spin-polarised): 2.0 to 2.3 min each on 16 vCPUs (AMD EPYC), summing to 6.4 min.", "Together these used 8.8 vCPU-hours."]}}